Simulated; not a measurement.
{"formula": "HfMoP", "space_group": "P-62m", "property": "phonon spectrum", "method": {"name": "harmonic phonons by finite displacements in r²SCAN", "program": "The DFT code for the forces and phonopy 4.13 for the interpolation, with our own scripts for the force constants and sums", "known_error": "In our tests on crystals that r²SCAN makes metals without moments, the entropy at 298 K was typically 2% from the measured one and at worst 13% too low (13 crystals), the highest optical frequency at Γ, without any longitudinal shift, typically 4% and at worst 14% (14), and the zone's boundary wasn't tested."}, "notes": ["The force constants are from frozen waves at 6 distinct wavevectors, on a superlattice that is at least 13 Å across.", "The electrons are smeared by 0.15 eV, which weakens any anomaly that comes from the Fermi surface.", "The sums over the modes are given whether or not the crystal survives to each temperature, and leave out anharmonicity, thermal expansion and the electrons' part.", "The k-points can move a metal's low modes far: in our tests a denser mesh raised one by half in one metal, and made a large imaginary one real in another.", "An instability that the Fermi surface causes between the calculated wavevectors could be missed, as could a weak one to a uniform strain.", "The Debye temperature is that of a Debye spectrum with the same mean frequency, and can lie far from the usual one, which rests on the sound waves.", "The dispersion's lines are in the reciprocal axes of the conventional cell, and run from Γ up to the wave that doubles the primitive cell. A point with * is interpolated, which is least sure for the lowest branches, and can make a real mode imaginary.", "The values leave out spin–orbit coupling."], "values": {"has_imaginary_modes": false, "highest_frequency_cm-1": 451, "optical_frequencies_at_gamma_cm-1": [101, 101, 126, 126, 128, 132, 153, 182, 182, 194, 194, 199, 221, 221, 275, 300, 305, 336, 336, 347, 347, 389, 389, 406], "frequencies_at_zone_boundary_cm-1": {"M": [75, 83, 92, 94, 105, 118, 121, 123, 137, 156, 180, 183, 186, 193, 194, 209, 226, 270, 304, 304, 335, 339, 343, 349, 391, 392, 408], "A": [97, 112, 112, 129, 129, 131, 141, 141, 170, 171, 171, 200, 200, 208, 211, 257, 260, 260, 328, 328, 345, 345, 351, 353, 362, 362, 446], "L": [100, 108, 115, 123, 125, 131, 138, 146, 158, 170, 175, 203, 205, 206, 211, 247, 249, 258, 333, 337, 341, 345, 349, 353, 362, 362, 451]}, "dispersion_cm-1": {"(ζ, 0, 0)": {"ζ = 0": [0, 0, 0, 101, 101, 126, 126, 128, 132, 153, 182, 182, 194, 194, 199, 221, 221, 275, 300, 305, 336, 336, 347, 347, 389, 389, 406], "ζ = 1/4*": [45, 51, 76, 97, 105, 119, 125, 129, 130, 154, 182, 187, 189, 193, 194, 211, 226, 274, 302, 305, 337, 340, 344, 345, 390, 391, 407], "ζ = 1/2": [75, 83, 92, 94, 105, 118, 121, 123, 137, 156, 180, 183, 186, 193, 194, 209, 226, 270, 304, 304, 335, 339, 343, 349, 391, 392, 408]}, "(ζ, ζ, 0)": {"ζ = 0": [0, 0, 0, 101, 101, 126, 126, 128, 132, 153, 182, 182, 194, 194, 199, 221, 221, 275, 300, 305, 336, 336, 347, 347, 389, 389, 406], "ζ = 1/3*": [82, 95, 95, 102, 102, 107, 120, 120, 139, 156, 178, 185, 185, 194, 194, 219, 219, 265, 304, 304, 334, 339, 339, 355, 391, 391, 408], "ζ = 1/2": [75, 83, 92, 94, 105, 118, 121, 123, 137, 156, 180, 183, 186, 193, 194, 209, 226, 270, 304, 304, 335, 339, 343, 349, 391, 392, 408]}, "(0, 0, ζ)": {"ζ = 0": [0, 0, 0, 101, 101, 126, 126, 128, 132, 153, 182, 182, 194, 194, 199, 221, 221, 275, 300, 305, 336, 336, 347, 347, 389, 389, 406], "ζ = 1/4": [82, 82, 113, 116, 116, 125, 133, 136, 136, 179, 179, 187, 188, 188, 200, 242, 242, 269, 325, 330, 333, 333, 346, 346, 379, 379, 428], "ζ = 1/2": [97, 112, 112, 129, 129, 131, 141, 141, 170, 171, 171, 200, 200, 208, 211, 257, 260, 260, 328, 328, 345, 345, 351, 353, 362, 362, 446]}}, "density_of_states": {"bin_width_cm-1": 25, "percent_of_modes": [0, 0, 1, 5, 14, 11, 4, 14, 7, 5, 5, 0, 3, 18, 4, 4, 2, 2, 0]}, "mean_frequency_cm-1": 226, "mean_frequency_by_element_cm-1": {"Hf": 127, "Mo": 215, "P": 336}, "debye_temperature_of_the_mean_frequency_K": 434, "widest_gap_cm-1": 25, "branch_groups": [{"branches": 18, "range_cm-1": [0, 275], "kinetic_energy_percent": {"Hf": 49, "Mo": 46}}, {"branches": 6, "range_cm-1": [300, 355], "kinetic_energy_percent": {"P": 92}}, {"branches": 2, "range_cm-1": [362, 392], "kinetic_energy_percent": {"P": 86, "Mo": 13}}, {"branches": 1, "range_cm-1": [406, 451], "kinetic_energy_percent": {"P": 85, "Mo": 15}}], "zero_point_energy_meV_per_atom": 42.1, "vibrational_free_energy_meV_per_atom": {"50 K": 42, "100 K": 40, "200 K": 26, "298 K": 2, "600 K": -110, "1000 K": -318}, "vibrational_entropy_J_per_K_mol_atoms": {"50 K": 1.7, "100 K": 7.4, "200 K": 18.6, "298 K": 27.0, "600 K": 43.4, "1000 K": 55.9}, "isochoric_heat_capacity_J_per_K_mol_atoms": {"50 K": 4.5, "100 K": 12.2, "200 K": 19.7, "298 K": 22.3, "600 K": 24.2, "1000 K": 24.7}, "isochoric_specific_heat_at_298_K_J_per_g_K": 0.219, "mean_on_site_force_constant_N_per_m": {"Hf": 189, "Mo": 282, "P": 214}, "rms_displacement_along_one_axis_at_298_K_Å": {"Hf": 0.057, "Mo": 0.05, "P": 0.059}, "rms_displacement_along_one_axis_at_0_K_Å": {"Hf": 0.028, "Mo": 0.03, "P": 0.042}, "rms_displacement_by_axis_at_298_K_Å": {"Hf": {"c": 0.053, "perpendicular to c": 0.06}, "Mo": {"c": 0.054, "perpendicular to c": 0.048}, "P": {"c": 0.057, "perpendicular to c": 0.06}}}, "structure": {"cell": {"a": 6.903, "c": 3.405}, "sites": [["Hf", "3f", 0.4027, 0, 0], ["Mo", "3g", 0.7471, 0, 0.5], ["P", "1a", 0, 0, 0], ["P", "2d", "1/3", "2/3", 0.5]], "relaxed_in": "r²SCAN", "starting_structure": "a calculated one from the Materials Project"}, "ground_state": {"method": "r²SCAN", "program": "dft", "energy_above_hull_meV_per_atom": 0, "magnetic_order": "none"}, "notes_on_the_results": {"notes": ["The zone's boundary is listed only where a wave doubles the cell. The softest mode there has 87% of its kinetic energy on Hf, and moves the atoms mostly perpendicular to c. Hf moves furthest."]}, "run_times": {"this_property": ["r²SCAN single point (9 atoms, 1,024 k-points): 33 s on 4 vCPUs (AMD EPYC).", "r²SCAN single point, 39 runs: from 39 s (9 atoms, 1,024 k-points) to 4.9 min (36 atoms, 256 k-points) on 16 vCPUs (AMD EPYC), summing to 80 min.", "phonopy, phonon spectrum and thermal properties from given force constants (9 atoms): 2 s on 4 vCPUs (Intel Xeon).", "phonopy, phonon density of states from given force constants (9 atoms): 2 s on 4 vCPUs (Intel Xeon).", "phonopy, phonon dispersion from given force constants (9 atoms): 1 s on 4 vCPUs (Intel Xeon).", "Together these used 21 vCPU-hours."]}}